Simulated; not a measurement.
{"formula": "Co2NiZnC", "space_group": "P4/mmm", "property": "orbital make-up of the electronic states", "method": {"name": "r²SCAN, with Löwdin's projections of the states", "program": "our DFT code", "known_error": "In our tests on 61 crystals, our DFT code and VASP agreed within 0.05 eV on a centre and 1 point on a share nine times in ten, but another choice of orbitals often changes a share by 10 to 60% of itself, and typically moves a centre by 0.1 eV, or by 0.3 for an early metal's d and 0.7 for a metal's p."}, "notes": ["Our DFT code projects the states on free atoms' orbitals, made orthogonal by Löwdin's method, and our own script averages over energy, so counts and shares are approximate.", "A shell's centre is the mean energy of the middle 80% of its filled states, over all its element's atoms, and its marks are the means around their 10% and 90% points. Its count includes its share of the bonds, so a formally empty shell has one too.", "In our tests against measurement (in arXiv:1505.05245 and arXiv:2007.11150), r²SCAN put the d states of Zn and Cd 1.6 to 3.2 eV too high.", "Energies are from the Fermi level, and states are counted down to −12 eV, or −17 for Zn 3d and C 2p. A shell may have gaps between its marks, so its centre is a mean and needn't be a level. Weight in a distant band can pull a mark far out, and the centre too.", "Densities of states are of both spins, and are converged to about 5%, except beside narrow peaks and in dips. Those at the Fermi level are averaged over about 0.1 eV, so beside a steep edge they take in its tail.", "The rest of the states lies in shells that aren't named, such as most elements' outer s, or in no orbital, as between the atoms. Most metals' empty p shells aren't projected on, so their neighbours' counts and shares take in part of that weight.", "The remaining notes are on the crystal's structure and ground state.", "r²SCAN puts the magnetic metals Cr, Fe and Co too low in energy beside many of their compounds, so one that has been made can seem unstable, most of all where that element is among its competing phases.", "r²SCAN can give a metal moments that are too large, or that the real one lacks, and can choose the wrong order."], "structure": {"cell": {"a": 3.743, "c": 3.739}, "sites": [["Co", "2e", 0, 0.5, 0.5], ["Ni", "1a", 0, 0, 0], ["Zn", "1c", 0.5, 0.5, 0], ["C", "1b", 0, 0, 0.5]], "relaxed_in": "r²SCAN", "starting_structure": "a calculated one from the Alexandria database"}, "values": {"filled_shells": {"Co 3d": {"electrons_per_atom": 7.8, "centre_eV": -2.34, "lower_mark_eV": -5.1, "upper_mark_eV": -0.7}, "Ni 3d": {"electrons_per_atom": 8.8, "centre_eV": -2.12, "lower_mark_eV": -4.6, "upper_mark_eV": -0.8}, "Zn 3d": {"electrons_per_atom": 10.0, "centre_eV": -7.14, "lower_mark_eV": -7.4, "upper_mark_eV": -6.6}, "C 2p": {"electrons_per_atom": 3.6, "centre_eV": -5.69, "lower_mark_eV": -7.7, "upper_mark_eV": -2.3}}, "states_at_the_fermi_level_per_eV_per_atom": 0.16, "mean_states_per_eV_per_atom_in_ranges_from_the_fermi_level": {"−1.5 to 0 eV": 1.2, "−0.3 to 0 eV": 0.38, "0 to 0.3 eV": 0.17, "0 to 1.5 eV": 0.5}, "shares_at_the_fermi_level_percent": {"Co 3d": 76, "Ni 3d": 13, "C 2p": 5, "the rest": 6}, "states_at_the_fermi_level_per_eV_per_atom_of_its_element": {"Co 3d": 0.31, "Ni 3d": 0.1, "Zn 3d": 0.002, "C 2p": 0.045}}, "ground_state": {"method": "r²SCAN", "program": "our DFT code", "energy_above_hull_meV_per_atom": 136, "magnetic_order": "antiferromagnetic"}, "notes_on_the_results": {"notes": ["Within 1.5 eV of the Fermi level the density of states, per eV and atom and averaged over about 0.1 eV, is highest (2.18) at −0.85 eV. It stays above half of that from −2.03 to −0.53 eV, which reaches beyond those 1.5 eV. Within 1.5 eV of the Fermi level it is lowest (0.12) at +0.10 eV."]}, "run_times": {"this_property": ["Our DFT code, r²SCAN single point with density of states (5 atoms, 10×10×10 k-mesh, 18×18×18 k-mesh for the density of states, spin-polarised): 47 s on 16 vCPUs (AMD EPYC)."]}}